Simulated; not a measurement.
{"fragment": "Al", "formula": "Al", "face": "γ-TiAl(110)", "about": "Part of a network of reactions for the thermal atomic layer deposition of TiAl on itself. The slab was cut from the crystal at rev-vdW-DF2's lattice (a = 2.808, c = 4.064 Å), and is 8.4 Å thick, with its lowest 57% of atoms held and Al outermost. Its indices are those of the usual four-atom cell, whose a is √2 times that one. In rev-vdW-DF2 it had the lowest surface energy, by only 1 to 3%, of 8 endings of 5 low-index faces that aren't polar, each in its smallest cell, at chemical potentials midway between those of the film's equilibria with its two neighbouring solids. In rev-vdW-DF2's tests of this slab with Cl, CO and an adatom, a finer k-mesh than the energies' moved an energy of adsorption by up to 0.02 eV (1.3%), a wider cell (where the site was the same) by 0.02 eV (1.4%), and more held layers by 0.09 eV (6.0%), where the percentages are of those energies' mean size. The film is taken to be this form of the crystal, though it may grow in another, or be amorphous. The clean slab has no moment in rev-vdW-DF2, but r²SCAN+rVV10 has a magnetic state that is 5 meV an atom lower, which isn't used.", "method": "Plane-wave PAW DFT. rev-vdW-DF2 made the structures and vibrations, from starts that learned potentials proposed, and r²SCAN+rVV10, optB88-vdW and RPBE are single points on those structures. optB88-vdW is close kin to rev-vdW-DF2, so their agreement shows little, and RPBE has no dispersion, so it binds large fragments too weakly. A star marks what is adsorbed. Each fragment is alone in its cell on a clean face, where a film that grows is crowded and rough. Energies are electronic, with no zero-point energy unless they say so. The slab is Al48Ti36, with its lowest 48 atoms held, in a cell of 1.37 nm² by 22.5 Å, with a dipole correction. Its k-mesh is 2×2 shifted for structures and 3×3 for energies, which are extrapolated from a Gaussian smearing of 0.2 eV. Each energy had a search for lower electronic states. rev-vdW-DF2's also tested for a magnet, and the other methods have spin only where it found one. Free molecules and solids were relaxed in rev-vdW-DF2 too, in cells and meshes of their own, and each method has one cutoff for them and the slab. Atoms count as bonded within 1.22 times the sum of their covalent radii plus 0.1 Å, and hollows of different stacking aren't told apart. Wavenumbers are with the slab held still, so by the reduced mass the stretch of a bond to one of its atoms is too low, by up to about half where that atom is much the lighter.", "search": "The learned potential PET-MAD relaxed 32 starts, which were made by docking it at random sites. Another learned potential relaxed 48 more starts. DFT relaxed 2 of the proposed structures.", "known_errors": ["Against 9 binding energies of H, O and small molecules on Ru, Rh and Ir, derived from measurements, the mean absolute error was 0.33 eV (29% of the mean size) in rev-vdW-DF2, 0.49 (43%) in r²SCAN+rVV10, 0.33 (29%) in optB88-vdW and 0.29 (25%) in RPBE. In rev-vdW-DF2, all of them were too strong. RPBE's error is mostly that of NH₃ and two alkanes, which it binds too weakly or not at all. In rev-vdW-DF2, 7 differences between them of over 0.2 eV (0.61 on average) were 25% off, and 100% had the right sign. So rev-vdW-DF2 missed our pass mark (0.2 eV and 25%, with differences under 50% off and 85% right in sign). Trends between faces are barely tested. No measured case had a halogen, a precursor or a large ligand, or was on Mo or a compound.", "A random 75 early fragments were searched again, about three times as hard and from another seed. In rev-vdW-DF2 that found a state over 0.1 eV lower (3% of a mean formation energy) in 6 of them, by at most 0.8 eV. The larger ones among them had had about 50 to 65 starts on PET-MAD, where later ones have 112."], "formation_energy_eV": {"reaction": "Al(solid) → Al*", "rev-vdW-DF2": 0.23, "r²SCAN+rVV10": 0.3, "optB88-vdW": 0.2, "RPBE": 0.3, "range": "0.10 eV, 39% of their mean size (0.10 eV without RPBE)", "signs": "agree"}, "in_rev-vdW-DF2": {"bonded": "Al to 4 Al and 1 Ti", "bonds_to_the_slab_Å": {"Al1–Ti(s)": [2.68], "Al1–Al(s)": [2.79, 2.79, 2.79, 2.8]}, "bader_charge_e": -0.16, "work_function_eV": {"clean": 4.29, "with_it": 4.38}, "d_band_centre_of_the_bonded_atoms_when_clean_eV": 1.13, "largest_move_of_a_slab_atom_Å": 0.17, "wavenumbers_cm-1": "82 183 195", "structure_Å": "Al1 0.00 0.00 1.19; Ti(s) 0.00 0.00 -1.49; Al(s) 2.13 -1.38 0.01; Al(s) -2.12 -1.39 0.01; Al(s) 2.12 1.39 0.01; Al(s) -2.13 1.38 0.01"}, "run_times": ["a search for a fragment's poses with the learned potential PET-MAD (85 atoms): 73 s on 16 vCPUs (AMD EPYC).", "relaxations with a learned potential, and not DFT (85 atoms): 4 s on one shared H100.", "rev-vdW-DF2 relaxation of a slab, 3 runs (84 to 85 atoms): 24 to 430 s each on 16 vCPUs (AMD EPYC, Intel Xeon).", "rev-vdW-DF2 single point on a slab, with a search for lower electronic states, 3 runs (84 to 85 atoms): 16 to 868 s each on 16 vCPUs (AMD EPYC, Intel Xeon).", "r²SCAN+rVV10 single point on a slab, with a search for lower electronic states, 2 runs (84 to 85 atoms): 80 to 105 s each on 16 vCPUs (AMD EPYC).", "optB88-vdW single point on a slab, with a search for lower electronic states, 2 runs (84 to 85 atoms): 34 to 35 s each on 16 vCPUs (AMD EPYC).", "RPBE single point on a slab, with a search for lower electronic states, 2 runs (84 to 85 atoms): 23 to 29 s each on 16 vCPUs (AMD EPYC).", "rev-vdW-DF2 force constants of an adsorbate by finite differences in the DFT code (85 atoms): 150 s on 16 vCPUs (Intel Xeon)."]}